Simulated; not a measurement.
{"formula": "Cs3InV2Cl9", "space_group": "C2/m", "property": "magnetic ground state among collinear orders", "method": {"name": "r²SCAN+U+rVV10 (U = 1 eV on V)", "program": "dft", "known_error": "On oxides and halides with a U in our tests, it told rightly whether a magnet has a net moment or is an antiferromagnet in 158 of 184, missed measured ordered moments by 0.3 μB on average, and gave an order to 10 of 11 that really have none. Its competing phases and elements may have used any of our builds. Put on one zero, their energies agreed within 0.13 meV per atom in nine of ten, but about one magnetic run in fifty ended in another state."}, "notes": ["The moments are spins alone, and a site's is that within a sphere whose radius is about 0.4 of its atom's shortest bond.", "In our tests on five chlorides and bromides, the gap in r²SCAN with a U was up to 1.5 eV too narrow.", "With a U, an order of the d orbitals can distort a crystal far more than it really does."], "caution": "Some of these results are doubtful; see the notes after them.", "structure": {"cell": {"a": 12.574, "b": 7.337, "c": 9.226, "beta": 90.48}, "sites": [["Cs", "2a", 0, 0, 0], ["Cs", "4i", 0.3325, 0, 0.34], ["In", "2c", 0, 0, 0.5], ["V", "4i", 0.3354, 0, 0.8501], ["Cl", "2b", 0, 0.5, 0], ["Cl", "4e", 0.25, 0.25, 0], ["Cl", "4i", 0.1796, 0, 0.7012], ["Cl", "8j", 0.0895, 0.2694, 0.3023]], "relaxed_in": "r²SCAN+U+rVV10 (U = 1 eV on V)", "starting_structure": "a calculated one from the Alexandria database"}, "values": {"magnetic_order": "antiferromagnetic", "kind_of_order_is_decided_in_this_method": true, "net_moment_μB_per_formula_unit": 0.0, "site_moments_μB": {"V": [2.13, -2.13]}, "list_of_orders": [{"order": "the ground state's order (spins opposed in 2/3 of the V–V pairs at 5.05 Å and 1/3 at 7.72 Å)", "energy_meV_per_magnetic_atom": -5.0}, {"order": "spins opposed in 2/3 of the V–V pairs at 5.05 Å and 2/3 at 7.72 Å", "energy_meV_per_magnetic_atom": -4.1}, {"order": "spins opposed in 1/3 of the V–V pairs at 5.05 Å and 1/3 at 7.72 Å", "energy_meV_per_magnetic_atom": -3.9}, {"order": "spins opposed in 1/3 of the V–V pairs at 5.05 Å and 2/3 at 7.72 Å", "energy_meV_per_magnetic_atom": -3.5}, {"order": "parallel spins", "energy_meV_per_magnetic_atom": 0}, {"order": "spins opposed in all of the V–V pairs at 5.05 Å and all at 7.72 Å", "energy_meV_per_magnetic_atom": 27}]}, "ground_state": {"method": "r²SCAN+U+rVV10", "program": "dft", "energy_above_hull_meV_per_atom": 108}, "notes_on_the_results": {"notes": ["By their coarse meshes of k-points, the list's energies can be several meV off.", "The crystal's relaxation began in space group P-3m1 with 15 atoms in the primitive cell, and didn't keep that symmetry.", "Spins are parallel out to 4.96 Å, and opposed in all of the V–V pairs at 5.08 Å and in all at 7.28 Å. The pairs that Cl bridges at over 140° are V–Cl–V at 4.96 Å (180°), all parallel; and V–Cl–V at 5.08 Å (180°), all opposed.", "This is the lowest state found from 11 collinear starts. The list's distances and energies, per V, are from rougher runs with fewer k-points, on the structure relaxed from parallel spins. With the two compared states relaxed and with the full k-points, this state lies 11.4 meV per V below parallel spins. The list leaves out further states, from −2.4 up.", "The starting structure's symmetry leaves electrons in a partly filled degenerate level, which this order's lower symmetry splits. Parallel spins weren't found with the same distortion, so the small difference between the two may hold more than a coupling of the spins.", "The electrons with a U may settle in several states, and this is the lowest that a search found in this cell. The orbitals with a U have less symmetry than the starting structure, and the atoms were free to follow."]}}